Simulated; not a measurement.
{"material": "amorphous As₁₉S₇₃Te₈", "nominal_atomic_percent": {"As": 19.0, "S": 73.0, "Te": 8.0}, "how_its_cells_were_made": "A learned potential (a NEP) cooled 6 melts of about 100 atoms (starting temperature 1200 K) at 0.7 K/ps, under 0.3 GPa, and another, PET-MAD, annealed them. VASP, in r²SCAN+rVV10 without spin, then relaxed each glass's atoms and volume at 0 K. The melts were cooled under a load, which was chosen to bring six trial glasses near their measured densities. So fast a quench leaves more disorder than a real glass has, and the composition may really crystallise or unmix.", "cell": "Number 1 of 6. One cell's values scatter about the glass's.", "atoms_in_the_cell": {"As": 18, "S": 71, "Te": 8}, "structure": {"method": "A learned potential's quench, last relaxed in r²SCAN+rVV10 by our DFT code.", "cubic_cell_side_angstrom": 13.813, "positions_angstrom": {"As": [[9.74, 11.82, 8.47], [0.3, 2.86, 6.73], [13.4, 0.38, 4.77], [11.05, 8.8, 7.13], [5.5, 2.91, 2.48], [13.23, 3.7, 1.54], [3.28, 10.16, 8.58], [12.95, 8.13, 0.55], [10.43, 13.47, 3.29], [3.51, 2.06, 4.87], [1.78, 9.43, 3.75], [0.34, 10.53, 9.84], [6.15, 8.2, 11.18], [6.85, 0.81, 13.74], [4.24, 7.1, 5.55], [12.11, 13.26, 10.52], [7.56, 11.1, 11.49], [11.01, 5.31, 3.67]], "S": [[6.67, 9.53, 2.8], [10.74, 13.8, 8.75], [13.49, 4.26, 13.18], [0.29, 13.3, 13.38], [0.49, 6.23, 3.8], [4.36, 13.49, 10.45], [0.69, 5.49, 9.77], [12.07, 3.1, 7.65], [3.19, 13.74, 4.0], [3.64, 5.38, 11.88], [3.87, 7.89, 8.77], [2.95, 0.81, 11.54], [7.69, 9.13, 12.6], [0.02, 6.88, 11.07], [9.22, 1.59, 3.13], [11.81, 6.31, 11.53], [5.94, 0.71, 1.97], [13.62, 2.65, 4.5], [11.15, 4.56, 1.5], [4.51, 11.07, 5.52], [3.0, 12.47, 5.61], [10.05, 7.21, 2.81], [12.41, 1.52, 1.5], [10.57, 9.69, 5.1], [6.38, 4.0, 12.95], [8.69, 5.57, 7.63], [0.04, 10.62, 2.83], [6.14, 10.17, 9.96], [8.87, 7.15, 8.95], [9.69, 10.93, 10.57], [8.99, 4.47, 4.26], [0.74, 7.86, 5.06], [8.62, 12.12, 3.63], [9.07, 2.48, 9.68], [7.43, 13.26, 4.91], [8.87, 8.8, 7.74], [5.4, 11.43, 0.43], [0.38, 9.71, 13.35], [5.86, 3.0, 11.25], [0.4, 12.84, 9.84], [9.28, 8.24, 4.41], [2.46, 10.29, 10.67], [5.4, 7.67, 7.41], [9.58, 0.03, 12.29], [10.86, 8.07, 11.52], [5.73, 2.5, 4.72], [1.38, 3.17, 12.79], [1.15, 10.15, 7.72], [8.91, 13.65, 0.38], [12.41, 9.22, 2.55], [4.61, 8.36, 12.88], [3.24, 5.09, 6.12], [9.55, 2.63, 4.94], [6.12, 6.6, 4.36], [2.07, 8.08, 1.91], [5.32, 10.99, 2.51], [7.9, 2.88, 13.81], [10.89, 8.76, 13.53], [3.56, 0.58, 13.44], [2.29, 6.25, 2.82], [0.3, 0.58, 6.91], [11.71, 10.86, 7.87], [3.02, 4.21, 13.46], [2.99, 7.31, 12.17], [0.22, 0.26, 1.47], [3.66, 0.06, 8.6], [0.3, 6.12, 7.85], [11.23, 13.78, 5.37], [3.24, 2.79, 2.7], [5.79, 7.58, 2.59], [12.6, 1.63, 11.0]], "Te": [[7.44, 4.19, 9.6], [3.85, 4.28, 8.3], [10.43, 2.36, 11.81], [6.58, 11.82, 6.61], [11.75, 5.52, 7.49], [5.14, 1.85, 7.79], [3.08, 12.02, 0.14], [12.5, 11.44, 13.29]]}}, "density": {"method": "The volume that VASP's r²SCAN+rVV10 gave after the learned potential's quench.", "known_error": "It was about 4% under the measured density in 32 chalcogenide glasses and films.", "g_per_cm3": 2.93}, "thermal_conductivity": {"method": "Calculated by the harmonic theory of Allen and Feldman, in r²SCAN+rVV10 without spin, by our plane-wave PAW DFT code. That relaxed the cell's atoms again at its volume, to 0.003 eV/Å, and found its force constants by perturbation theory, at 300 eV and Γ. They were interpolated to 4×4×4 wavevectors, with the long-ranged forces of the Born charges. A mode's diffusivity sums its couplings to the others by the heat flux, and we gave that sum's delta function a Gaussian's standard deviation of 0.56 meV, which is four spacings of the lower half of the modes. The modes have Bose–Einstein statistics, and the structure is frozen at every temperature. Anharmonicity, the long free paths of sound waves, any electrons' heat and a film's interfaces are left out.", "known_error": "It usually reads low, and it failed its check on changes. For about 35 chalcogenide glasses and films at room temperature, it gave a median of about 0.75 of the measured value, and 0.6 to 1.15 for eight in ten. Most bulk selenides read about 0.7, as did Ge₂Sb₂Te₅, the best-measured film, while one laboratory's films and two Te-rich glasses mostly read high. It followed the changes among bulk Ge–Ga–Se glasses, but among like tellurides it did worse than assuming none. Other temperatures are unchecked, and many such glasses soften or crystallise below 600 K.", "at_300_k_w_per_m_k": 0.171, "along_x_y_and_z_at_300_k_w_per_m_k": [0.165, 0.168, 0.182], "by_temperature_w_per_m_k": {"100 K": 0.151, "150 K": 0.162, "200 K": 0.167, "250 K": 0.17, "300 K": 0.171, "400 K": 0.173, "500 K": 0.174, "600 K": 0.174}}, "dielectric_response": {"method": "Perturbation theory in r²SCAN+rVV10 by our DFT code, on one shifted k-point, with the ions' part from the harmonic modes at Γ. One soft mode can dominate that part in a cell.", "known_error": "These weren't checked against measurements, and defect levels in a quenched cell's gap can inflate them. In 99 chalcogenide cells the electronic constant was a median 6% above that of a method in VASP, and the static one 9%.", "electronic_dielectric_constant": 6.31, "static_dielectric_constant": 8.58, "mean_born_charges_e": {"As": 1.87, "S": -0.58, "Te": 0.99}}, "run_times": ["r²SCAN+rVV10 relaxation, perturbation theory with a field and Allen–Feldman sums in our DFT code (97 atoms): 688 s on 16 vCPUs (AMD EPYC)."]}